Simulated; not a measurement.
{"fragment": "Ni(acac)2", "formula": "NiC10H14O4", "abbreviations": {"acac": "acetylacetonate, C5H7O2"}, "face": "NiAl(100)", "about": "Part of a network of reactions for the thermal atomic layer deposition of NiAl on itself. The slab was cut from the crystal at rev-vdW-DF2's lattice (a = 2.881 Å), and is 8.6 Å thick, with its lowest 57% of atoms held and Al outermost. In rev-vdW-DF2 its surface energy is 26% above that of the lowest face that was tried, (110), at chemical potentials midway between those of the film's equilibria with its two neighbouring solids. In rev-vdW-DF2's tests of this slab with Cl, CO and an adatom, a finer k-mesh than the energies' moved an energy of adsorption by up to 0.02 eV (1.4%), a wider cell (where the site was the same) by 0.007 eV (0.4%), and more held layers by 0.03 eV (1.9%), where the percentages are of those energies' mean size.", "method": "Plane-wave PAW DFT. rev-vdW-DF2 made the structures and vibrations, from starts that learned potentials proposed, and r²SCAN+rVV10, optB88-vdW and RPBE are single points on those structures. optB88-vdW is close kin to rev-vdW-DF2, so their agreement shows little, and RPBE has no dispersion, so it binds large fragments too weakly. A star marks what is adsorbed. Each fragment is alone in its cell on a clean face, where a film that grows is crowded and rough. Energies are electronic, with no zero-point energy unless they say so. The slab is Al72Ni54, with its lowest 72 atoms held, in a cell of 1.49 nm² by 27.5 Å, with a dipole correction. Its k-mesh is 2×2 shifted for structures and 3×3 shifted for energies, which are extrapolated from a Gaussian smearing of 0.2 eV. Each energy had a search for lower electronic states. rev-vdW-DF2's also tested for a magnet, and the other methods have spin only where it found one. Free molecules and solids were relaxed in rev-vdW-DF2 too, in cells and meshes of their own, and each method has one cutoff for them and the slab. Atoms count as bonded within 1.22 times the sum of their covalent radii plus 0.1 Å, and hollows of different stacking aren't told apart. Wavenumbers are with the slab held still, so by the reduced mass the stretch of a bond to one of its atoms is too low, by up to about half where that atom is much the lighter.", "search": "The learned potential PET-MAD relaxed 112 starts, which were made by bringing the free molecule down onto the face, and as that could put its centre on the slab, 72 more that were docked. It then tried 96 changes to the lowest. Another learned potential relaxed 144 more starts. DFT relaxed 5 of the proposed structures. Its state came from none of those searches' starts, but from a second search or a saddle's descent.", "known_errors": ["Against 9 binding energies of H, O and small molecules on Ru, Rh and Ir, derived from measurements, the mean absolute error was 0.33 eV (29% of the mean size) in rev-vdW-DF2, 0.49 (43%) in r²SCAN+rVV10, 0.33 (29%) in optB88-vdW and 0.29 (25%) in RPBE. In rev-vdW-DF2, all of them were too strong. RPBE's error is mostly that of NH₃ and two alkanes, which it binds too weakly or not at all. In rev-vdW-DF2, 7 differences between them of over 0.2 eV (0.61 on average) were 25% off, and 100% had the right sign. So rev-vdW-DF2 missed our pass mark (0.2 eV and 25%, with differences under 50% off and 85% right in sign). Trends between faces are barely tested. No measured case had a halogen, a precursor or a large ligand, or was on Mo or a compound.", "In all 26 whole reactions that were checked against tabulated enthalpies (of metal halides, carbonyls and RuO₄), all four methods put the way from the gaseous precursor to the film too far uphill, by a mean 1.6 to 1.9 eV a molecule (47% to 57% of the mean size). Their spread doesn't show this error, and how it's shared among the steps is unknown.", "A random 75 early fragments were searched again, about three times as hard and from another seed. In rev-vdW-DF2 that found a state over 0.1 eV lower (3% of a mean formation energy) in 6 of them, by at most 0.8 eV. The larger ones among them had had about 50 to 65 starts on PET-MAD, where later ones have 112."], "adsorption_energy_eV": {"reaction": "Ni(acac)2(g) → Ni(acac)2*", "rev-vdW-DF2": -6.69, "r²SCAN+rVV10": -7.03, "optB88-vdW": -6.88, "RPBE": -3.77, "range": "3.26 eV, 54% of their mean size (0.34 eV without RPBE)", "signs": "agree"}, "formation_energy_eV": {"reaction": "Ni(solid) + 10 CH4(g) + 4 H2O(g) → Ni(acac)2* + 17 H2(g)", "rev-vdW-DF2": 4.46, "r²SCAN+rVV10": 5.39, "optB88-vdW": 3.91, "RPBE": 9.09, "range": "5.18 eV, 91% of their mean size (1.48 eV without RPBE)", "signs": "agree"}, "desorption": {"about": "Whole, by detailed balance with an ideal gas, assuming that every collision sticks with no barrier, on 15 sites a nm². It may react sooner. The adsorbate's atoms vibrate harmonically on a rigid slab, with imaginary modes and those under 50 cm⁻¹ raised to that, which understates the entropy of what is loosely bound.", "°C": [200, 300, 400], "rev-vdW-DF2_zero_point_change_on_adsorbing_eV": -0.14, "free_energy_of_adsorption_at_10_Pa_eV": {"rev-vdW-DF2": [-5.09, -4.73, -4.38], "r²SCAN+rVV10": [-5.42, -5.07, -4.71], "optB88-vdW": [-5.28, -4.92, -4.56], "RPBE": [-2.17, -1.81, -1.45]}, "log10_rate_constant_per_s": {"rev-vdW-DF2": [-50.5, -38.0, -29.2], "r²SCAN+rVV10": [-54.1, -40.9, -31.6], "optB88-vdW": [-52.5, -39.6, -30.5], "RPBE": [-19.4, -12.2, -7.3], "range": [34.7, 28.7, 24.3], "range_without_RPBE": [3.6, 2.9, 2.4]}}, "in_rev-vdW-DF2": {"bonded": "Ni to 4 Al and 1 Ni; C to 1 Al (×3); O to 2 Al (×2); O to 1 Al (×2)", "bonds_to_the_slab_Å": {"Ni1–Al(s)": [2.28, 2.41, 2.55, 2.81], "Ni1–Ni(s)": [2.73], "C6–Al(s)": [2.17], "O7–Al(s)": [1.83, 2.02], "O15–Al(s)": [1.91, 2.01], "O21–Al(s)": [1.82], "C22–Al(s)": [2.29], "C24–Al(s)": [2.06], "O29–Al(s)": [1.85]}, "own_bonds_Å": {"C2–C6": 1.53, "C6–O7": 1.51, "Ni1–C8": 2.02, "C6–C8": 1.52, "Ni1–C10": 2.11, "C8–C10": 1.42, "C10–C11": 1.5, "C10–O15": 1.4, "C16–C20": 1.5, "C20–O21": 1.31, "C20–C22": 1.4, "C22–C24": 1.53, "C24–C25": 1.53, "Ni1–O29": 2.07, "C24–O29": 1.47}, "bader_charge_e": -5.48, "bader_charges_e": {"Ni1": -0.54, "C2": 0.02, "C6": -0.16, "O7": -1.39, "C8": -0.12, "C10": 0.4, "C11": 0.04, "O15": -1.44, "C16": 0.01, "C20": 0.67, "O21": -1.34, "C22": -0.39, "C24": -0.12, "C25": 0.02, "O29": -1.24}, "work_function_eV": {"clean": 4.24, "with_it": 3.56}, "d_band_centre_of_the_bonded_atoms_when_clean_eV": -1.97, "largest_move_of_a_slab_atom_Å": 0.31, "wavenumbers_cm-1": "86 88 114 127 130 141 141 148 155 163 179 187 206 209 226 237 250 260 264 269 293 306 336 344 360 401 419 429 446 484 491 536 544 552 589 592 686 723 737 834 841 847 887 904 943 980 985 996 1000 1004 1010 1047 1053 1088 1100 1135 1198 1232 1335 1337 1344 1355 1372 1402 1404 1407 1409 1412 1418 1419 1432 1453 1469 2874 2895 2906 2910 2929 2935 2960 2966 2970 2985 2987 3013 3032 3035", "poses_and_their_eV_above_it_on_the_structures_mesh": [["Ni to 4 Al and 1 Ni; C to 1 Al (×3); O to 2 Al (×2); O to 1 Al (×2)", 0.0], ["Ni to 2 Al; O to 1 Al (×4); C to 1 Al (×3)", 0.79], ["Ni to 4 Al; O to 1 Al (×4); C to 1 Al (×2)", 0.86], ["Ni to 4 Al and 1 Ni; O to 1 Al (×3); C to 1 Al (×2); O to 2 Al", 0.95], ["Ni to 4 Al and 1 Ni; O to 1 Al (×4); C to 1 Al (×2)", 1.01]], "structure_Å": "Ni1 0.00 0.00 1.36; C2 -2.86 -2.91 2.94; H3 -3.12 -2.20 3.76; H4 -3.80 -3.37 2.58; H5 -2.23 -3.71 3.35; C6 -2.12 -2.19 1.82; O7 -3.02 -1.09 1.34; C8 -0.92 -1.46 2.41; H9 -1.19 -0.92 3.33; C10 0.45 -1.81 2.33; C11 1.47 -1.65 3.42; H12 1.63 -2.63 3.91; H13 2.43 -1.31 3.01; H14 1.13 -0.93 4.17; O15 0.79 -2.71 1.32; C16 3.89 4.63 3.24; H17 4.75 5.10 2.73; H18 4.29 4.10 4.13; H19 3.19 5.40 3.58; C20 3.25 3.61 2.35; O21 4.08 2.76 1.80; C22 1.87 3.62 2.12; H23 1.34 4.40 2.68; C24 0.96 2.42 1.88; C25 0.07 2.29 3.13; H26 0.68 2.10 4.03; H27 -0.52 3.21 3.28; H28 -0.66 1.47 3.02; O29 1.68 1.15 1.73; Ni(s) 0.02 0.51 -1.33; Al(s) -0.05 2.51 0.09; Al(s) -2.07 0.23 0.14; Al(s) 0.03 -1.66 -0.21; Al(s) 2.09 0.56 0.02; Al(s) -1.98 -3.48 0.07; Al(s) -4.09 -1.55 -0.07; Al(s) 1.99 -3.48 0.04; Al(s) 4.12 2.55 -0.01; Al(s) 2.01 4.57 0.03"}, "run_times": ["a search for a fragment's poses with the learned potential PET-MAD (155 atoms): 2,638 s on 16 vCPUs (AMD EPYC).", "relaxations with a learned potential, and not DFT (155 atoms): 29 s on one shared H100.", "rev-vdW-DF2 relaxation of a slab, 6 runs (126 to 155 atoms): 69 to 1,580 s each on 16 vCPUs (AMD EPYC, Intel Xeon).", "rev-vdW-DF2 single point on a slab, with a search for lower electronic states, 3 runs (126 to 155 atoms): 41 to 928 s each on 16 vCPUs (AMD EPYC).", "r²SCAN+rVV10 single point on a slab, with a search for lower electronic states, 2 runs (126 to 155 atoms): 311 to 652 s each on 16 vCPUs (Intel Xeon).", "optB88-vdW single point on a slab, with a search for lower electronic states, 2 runs (126 to 155 atoms): 113 to 259 s each on 16 vCPUs (AMD EPYC, Intel Xeon).", "RPBE single point on a slab, with a search for lower electronic states, 2 runs (126 to 155 atoms): 99 to 196 s each on 16 vCPUs (Intel Xeon).", "rev-vdW-DF2 force constants of an adsorbate by finite differences in the DFT code, 5 runs (155 atoms): 865 to 1,496 s each on 16 vCPUs (AMD EPYC, Intel Xeon)."]}